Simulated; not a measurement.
{"formula": "AlO(OH)", "space_group": "Pnma", "property": "relaxed structure and ground state", "method": {"name": "HSEsol", "program": "dft", "in_general": "The crystal is relaxed with density functional theory in a plane-wave PAW code, using HSEsol, a hybrid of PBEsol with a quarter of exact exchange at short range, with spin. DFT starts from a learned potential's guess (PET-MAD or PET-OMat) where that lies near the starting structure, and from the starting structure too where the guess goes far. A few collinear magnetic orders are tried wherever a moment survives, and the relaxation keeps the starting symmetry unless such an order lowers it. All this is at 0 K, for perfectly ordered crystals, without zero-point energy, spin–orbit coupling, a Hubbard U or long-range dispersion forces. Here r²SCAN relaxes each crystal first and searches its magnetic orders. HSEsol then relaxes it again on a coarser k-mesh, and its energy is corrected to the usual mesh by the change that r²SCAN shows between the two. In HSE06, where we tested it, that leaves an error of about 2 meV per atom in an insulator, and up to 20 in a metal. Where both functionals give a crystal no moments and a gap of over 0.15 eV, and r²SCAN shows that the coarser mesh displaces its structure, that is corrected in the same way.", "caveats": ["HSEsol keeps HSE06's screening length, which HSE06's authors chose partly by its agreement with 13 solids' measured band gaps, and this crystal may have been among them."]}, "values": {"volume_Å3_per_atom": 7.17, "density_g_per_cm3": 3.47, "formation_energy_eV_per_atom": -2.497, "band_gap_eV": 7.9, "least_direct_gap_eV": 7.9, "magnetic_order": "none"}, "structure": {"cell": {"a": 9.341, "b": 2.822, "c": 4.354}, "sites": [["Al", "4c", 0.143, 0.25, 0.0492], ["O", "4c", 0.3029, 0.25, 0.7966], ["O", "4c", 0.445, 0.25, 0.3034], ["H", "4c", 0.4078, 0.25, 0.0875]], "relaxed_in": "HSEsol", "starting_structure": "a measured one from the Crystallography Open Database", "before_relaxation": {"space_group": "Pnma", "cell": {"a": 9.425, "b": 2.845, "c": 4.401}, "sites": [["Al", "4c", 0.1446, 0.25, 0.0448], ["O", "4c", 0.3012, 0.25, 0.7877], ["O", "4c", 0.4465, 0.25, 0.303], ["H", "4c", 0.4124, 0.25, 0.0905]]}}, "measured": ["Measured at an unlisted temperature: a = 9.425 Å, b = 2.845 Å and c = 4.401 Å (Hill, Physics and Chemistry of Minerals, 1979; COD 9005758). The relaxed volume is 2.7% smaller. In the measured cell, the relaxed fractional coordinates put every atom within 0.05 Å of its measured place."], "notes_on_the_results": {"notes": ["Relaxed AlO(OH): space group Pnma, 16 atoms in the primitive cell, 7.17 Å³ per atom, 3.47 g/cm³", "Neighbours: Al has 6 O (3 at 1.85, 2 at 1.95 and 1 at 1.96 Å) [AlO₆ octahedron, angles 77 to 100°]. O1 has 1 H at 1.60 Å on another atom and 3 Al at 1.85 Å. O2 has 1 H at 1.00 Å and 3 Al (2 at 1.95 and 1 at 1.96 Å). H has 1 O at 1.00 Å, and faces 1 O at 1.60 Å (O–H···O 163°). The shortest Al–Al distance is 2.82 Å.", "Formation energy: −2.497 eV per atom, from fcc Al (space group Fm-3m), O₂ molecules and H₂ molecules.", "Magnetism: no moments.", "r²SCAN had relaxed the crystal to 7.36 Å³ per atom.", "Band gap (HSEsol): 7.90 eV, direct, at Γ. On this structure r²SCAN's gap is 6.95 eV, and direct."]}, "run_times": {"this_calculation": ["r²SCAN single point, 4 runs (16 atoms): from 4 s (24 k-points) to 12 s (324 k-points) on 4 vCPUs (AMD EPYC), summing to 33 s.", "r²SCAN relaxation (16 atoms, 80 k-points, 6 steps): 8 s on 4 vCPUs (AMD EPYC).", "HSEsol relaxation (16 atoms, 24 k-points, 7 steps): 78 s on 16 vCPUs (AMD EPYC).", "r²SCAN single point with band energies (16 atoms, 80 k-points, bands at 126 k-points): 9 s on 16 vCPUs (Intel Xeon).", "r²SCAN single point with band energies, 2 runs (16 atoms, 80 k-points): 4 s (bands at 4 k-points) and 4 s (bands at 7 k-points) on 4 vCPUs (AMD EPYC).", "HSEsol single point with band energies (16 atoms, 64 k-points, bands at 1 k-point): 14 s on 16 vCPUs (AMD EPYC).", "Together these used 30 vCPU-minutes."]}}